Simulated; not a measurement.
{"formula": "NiGa2VO6", "space_group": "C2/c", "property": "effective masses", "method": {"name": "r²SCAN+U without spin–orbit coupling or phonons, as the bare bands' conductivity masses, averaged over each edge's carriers at 300 K", "program": "The DFT code and BoltzTraP2 26.3.1"}, "notes": ["A carrier's mass is the harmonic mean over directions.", "The distance to the next band is the least at one k-point, among the states within 0.1 eV of the edge.", "The masses are averaged over magnetic domains.", "The moments are held in their order, which a real crystal may have lost at 300 K. Another order, even of nearly the same energy, can halve or double a heavy mass.", "Values are capped at 50 mₑ. A heavier mass is only rough, and the interpolation's noise can make it far too light.", "These masses can depend strongly on the U, and with the same U two codes differed by a quarter in one of our tests. Real carriers in such a crystal may hop as small polarons, which are left out.", "The remaining notes are on the crystal's structure and ground state.", "In our tests on oxides, the gap in r²SCAN with a U missed measured ones by 0.5 eV on average, and was about as often too wide as too narrow.", "r²SCAN+U can choose the wrong magnetic order, or give one to a crystal that really has none."], "caution": "Some of these results are doubtful; see the notes after them.", "values": {"electron_mass_mₑ": 6.3, "electron_masses_by_direction_mₑ": {"along c": 2.3, "normal to the bc plane": 49, "along b": "over 50"}, "electron_density_of_states_mass_mₑ": 8.2, "effective_density_of_conduction_states_at_300_K_per_cm3": 5.9e+20, "distance_to_the_next_conduction_band_of_its_spin_eV": 0.05, "hole_mass_mₑ": "over 50", "hole_masses_by_direction_mₑ": {"at 26° from [10−1]": 32, "along b": "over 50", "at 8° from [101]": "over 50"}, "hole_density_of_states_mass_mₑ": 18, "effective_density_of_valence_states_at_300_K_per_cm3": 1.9e+21, "distance_to_the_next_valence_band_of_its_spin_eV": 0.11}, "structure": {"cell": {"a": 9.537, "b": 8.871, "c": 5.123, "beta": 99.75}, "sites": [["Ni", "4e", 0, 0.0873, 0.25], ["Ga", "8f", 0.1907, 0.4075, 0.3054], ["V", "4e", 0, 0.7407, 0.25], ["O", "8f", 0.104, 0.259, 0.0863], ["O", "8f", 0.1133, 0.0935, 0.6308], ["O", "8f", 0.1338, 0.4131, 0.6326]], "relaxed_in": "r²SCAN+U (U = 2.4 eV on Ni and 1 eV on V)", "starting_structure": "a calculated one from the Alexandria database"}, "ground_state": {"method": "r²SCAN+U", "program": "dft", "energy_above_hull_meV_per_atom": 45, "magnetic_order": "antiferromagnetic"}, "notes_on_the_results": {"notes": ["Electrons: 2.28 mₑ along c, 49.4 normal to the bc plane and 55 along b, with a harmonic mean of 6.29. Their density-of-states mass, with all bands and valleys, is 8.23 mₑ. At the edge's own wavevector, the next band of its spin lies 0.10 eV higher. Among the states within 0.1 eV of the edge, that vertical distance falls to about 0.05 eV.", "Holes: 31.5 mₑ at 26° from [10−1], 84 along b and 110 at 8° from [101], with a harmonic mean of 57. Their density-of-states mass, with all bands and valleys, is 18.1 mₑ. At the edge's own wavevector, the next band of its spin lies 0.17 eV lower. Among the states within 0.1 eV of the edge, that vertical distance falls to about 0.11 eV.", "The gap of these bands, 1.53 eV, is well under HSE06's, 3.14, but HSE06 can overstate the gaps of such compounds, so either may be the nearer.", "The magnetic cell is twice as large as the crystal's primitive cell. That folds the bands, so the next band can be the same one, brought from another wavevector."], "on_the_method": {"known_error": "We have no test on magnets or on bands as narrow as its electrons' and holes', whose masses depend strongly on the functional and the U, and whose real carriers often hop as small polarons."}}, "run_times": {"this_property": ["r²SCAN+U single point with band energies, 5 runs (40 atoms, 112 k-points, spin-polarised): from 45 s (bands at 1 k-point) to 4.4 min (bands at 320 k-points) on 16 vCPUs (AMD EPYC), summing to 13 min.", "BoltzTraP2, band interpolation and Boltzmann transport (40 atoms, 12 bands, 326 irreducible k-points): 5 s on 4 vCPUs (AMD EPYC).", "Together these used 3.5 vCPU-hours."]}}